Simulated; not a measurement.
{"material": "amorphous B₅₈Al₄₂ oxide", "family": "silicate glasses and oxynitrides", "design": {"base": "B", "second": "Al", "second_percent": 42, "third": null, "third_percent": 0, "fourth": null, "fourth_percent": 0, "nitrogen": 0}, "nominal_atomic_percent": {"Al": 16.8, "B": 23.2, "O": 60.0}, "method": "One cell of this glass, which learned potentials quenched from the melt and DFT then relaxed. One cell's values scatter about the glass's. Springs kept the hot anions from pairing. So fast a quench leaves more disorder than a real glass has, and the composition may really crystallise or unmix. VASP then calculated the cells in r²SCAN+rVV10 at one k-point, without spin. A cell counts as relaxed if no force is over 0.15 eV/Å. A learned potential proposes how the ions follow a strain or a field, and directions in which it slides are pinned. That can leave one cell's modulus a fifth too high. The moduli are Voigt's averages, an upper bound. Neighbours are counted within 1.32 times the cation's usual distance to its three nearest anions, and their means are over the cations. The mean bond length averages each kind of bond's median. The formation energy is from the elements' crystals and molecules, whose runs had their own cutoff and k-meshes, with no correction. The electrons' responses are plain r²SCAN's. The spectrum is of independent electrons on a finer mesh, with the empty bands raised by HSE06's shift. Tauc's line is fitted where α is 30,000 to 200,000 per cm, and no gap is given where it ends well below the cells' lowest transitions. The index is at 633 nm, from ε∞ in a finite field, with that spectrum's dispersion.", "check_against_measurements": {"summary": "Against measurements on dense films and bulk glasses of oxides and oxynitrides, this method's mean error, and its root-mean-square error in a change, were: density 1% low and 5% (45 cases); Young's modulus 18% low and 21% (29 cases); index 1% high and 3% (34 cases); dielectric constant κ 3% low and 37% (76 cases); Tauc gap 13% low and 23% (31 cases, and 1 with no value). Over amorphous materials of all sorts, they were 1% high and 2% for 50 bond lengths, and 1% high and 13% for 53 coordination numbers. No formation energy or thermal conductivity was compared.", "properties": {"density": {"bar": "met", "least_change_taken_as_resolved": "12%"}, "Young's modulus": {"bar": "missed, with an error in a change of 21% (23% among films), against a bar of 11% and 64% for predicting no change", "least_change_taken_as_resolved": "26%"}, "refractive index": {"bar": "missed, with an error in a change of 4.1% among films, against a bar of 3.5% and 19% for predicting no change", "least_change_taken_as_resolved": "7%"}, "dielectric constant κ": {"bar": "missed, with an error in a change of 37% (45% among films), against a bar of 15% and 90% for predicting no change", "least_change_taken_as_resolved": "57%"}, "Tauc gap": {"bar": "missed, with an error in a change of 23%, against a bar of 9% and 39% for predicting no change", "least_change_taken_as_resolved": "26%"}, "mean bond length": {"bar": "missed, with an error in a change of 2.7% among films, against a bar of 2% and 22% for predicting no change", "least_change_taken_as_resolved": "4%"}, "mean coordination number": {"bar": "missed, with an error in a change of 13% (15% among films), against a bar of 10% and 69% for predicting no change", "least_change_taken_as_resolved": "17%"}}}, "atoms_in_the_cell": {"Al": 17, "B": 23, "O": 60}, "density_g_per_cm3": 2.585, "youngs_modulus_gpa": 100.189, "mean_coordination": 3.875, "mean_bond_length_angstrom": 1.618, "formation_energy_ev_per_atom": -2.814, "static_dielectric_constant": 6.454, "refractive_index": 1.588, "tauc_gap_ev": 7.172, "bulk_modulus_gpa": 61.932, "shear_modulus_gpa": 40.715, "electronic_dielectric_constant": 2.49, "hse06_gap_between_levels_at_gamma_ev": 6.609, "failures": [], "structure_from_the_learned_potential": {"cubic_cell_side_angstrom": 10.271, "positions_angstrom": {"Al": [[7.351, 3.05, 9.159], [9.415, 3.218, 7.068], [7.769, 10.064, 5.019], [8.952, 3.034, 1.633], [6.41, 2.03, 3.512], [1.741, 1.026, 7.79], [3.275, 5.09, 6.544], [5.361, 4.96, 4.279], [0.022, 0.166, 0.645], [4.268, 1.294, 6.181], [7.762, 8.216, 1.261], [0.74, 5.045, 1.927], [1.196, 1.509, 2.84], [4.85, 8.918, 0.358], [0.421, 8.918, 8.62], [1.308, 2.547, 5.435], [5.144, 7.533, 2.925]], "B": [[1.967, 8.896, 6.059], [2.655, 10.044, 2.007], [3.852, 7.472, 5.221], [9.242, 4.525, 4.287], [2.373, 4.226, 4.051], [4.313, 1.275, 3.163], [7.072, 1.943, 6.333], [1.597, 6.051, 8.664], [6.224, 3.904, 1.548], [8.327, 7.371, 8.678], [0.294, 10.108, 4.851], [5.607, 9.165, 6.743], [3.183, 5.399, 2.555], [6.632, 5.579, 8.219], [4.061, 2.133, 9.314], [7.956, 0.356, 2.397], [3.742, 3.969, 0.688], [5.038, 7.376, 8.438], [5.589, 3.685, 6.82], [10.041, 4.361, 9.53], [0.704, 7.474, 0.29], [6.352, 1.017, 9.778], [7.746, 6.398, 3.495]], "O": [[1.448, 9.363, 4.894], [3.776, 4.374, 3.544], [2.556, 1.461, 6.103], [0.611, 2.325, 7.117], [7.942, 1.742, 2.488], [5.058, 4.251, 0.954], [3.368, 1.318, 8.517], [4.753, 1.634, 4.427], [1.519, 9.454, 7.27], [5.921, 10.072, 9.967], [5.249, 1.415, 2.229], [7.891, 7.592, 9.942], [3.922, 6.491, 2.335], [3.344, 3.015, 10.096], [6.319, 3.79, 2.951], [2.816, 7.85, 6.034], [8.435, 5.603, 4.404], [1.335, 7.272, 9.299], [7.646, 1.441, 9.799], [9.063, 3.743, 8.786], [8.027, 2.186, 7.234], [7.38, 1.611, 5.035], [8.608, 9.9, 1.436], [5.986, 8.249, 1.575], [4.456, 8.282, 4.333], [4.273, 7.961, 9.351], [5.78, 2.13, 6.782], [3.476, 9.288, 1.35], [9.63, 4.167, 2.962], [5.529, 7.902, 7.284], [5.477, 2.115, 9.464], [9.668, 3.799, 5.377], [2.725, 4.656, 1.33], [7.815, 6.206, 8.045], [0.709, 5.017, 8.834], [7.376, 3.722, 0.778], [8.312, 7.149, 2.557], [1.841, 5.401, 3.313], [10.047, 4.198, 0.606], [9.397, 9.599, 5.192], [1.287, 10.134, 1.956], [1.744, 2.998, 3.629], [9.287, 8.077, 8.04], [6.577, 4.175, 7.987], [0.021, 1.823, 1.494], [6.344, 6.366, 3.649], [0.403, 1.159, 4.407], [6.836, 9.523, 6.295], [4.266, 3.829, 7.148], [5.46, 6.069, 8.653], [2.595, 5.949, 7.841], [7.244, 9.969, 3.35], [6.101, 4.152, 5.606], [4.531, 9.944, 6.644], [4.214, 6.115, 5.38], [3.018, 0.826, 2.906], [2.154, 4.23, 5.473], [0.663, 6.631, 1.279], [0.093, 8.679, 0.192], [0.627, 0.403, 9.199]]}}, "structure_relaxed_by_dft": {"cubic_cell_side_angstrom": 10.231, "positions_angstrom": {"Al": [[7.331, 2.969, 9.049], [9.277, 3.143, 7.035], [7.833, 10.081, 5.035], [8.866, 2.967, 1.62], [6.386, 2.123, 3.634], [1.678, 1.042, 7.755], [3.295, 5.024, 6.52], [5.337, 4.939, 4.234], [10.214, 0.147, 0.65], [4.13, 1.545, 6.297], [7.758, 8.134, 1.224], [0.679, 5.008, 1.915], [1.175, 1.466, 2.84], [4.846, 8.828, 0.325], [0.405, 8.886, 8.575], [1.199, 2.561, 5.42], [5.149, 7.533, 2.925]], "B": [[2.024, 8.864, 6.068], [2.666, 9.993, 1.987], [3.926, 7.459, 5.249], [9.18, 4.467, 4.269], [2.323, 4.208, 4.041], [4.299, 1.277, 3.242], [7.022, 1.498, 6.471], [1.599, 6.024, 8.633], [6.2, 3.917, 1.51], [8.275, 7.319, 8.593], [0.313, 9.986, 4.866], [5.656, 9.502, 6.881], [3.135, 5.413, 2.555], [6.589, 5.533, 7.962], [4.045, 2.162, 9.262], [7.898, 0.299, 2.444], [3.722, 4.005, 0.674], [5.128, 7.447, 8.233], [5.643, 3.542, 6.701], [9.965, 4.349, 9.488], [0.702, 7.439, 0.269], [6.317, 1.008, 9.794], [7.737, 6.34, 3.464]], "O": [[1.48, 9.252, 4.884], [3.729, 4.368, 3.526], [2.425, 1.437, 6.053], [0.55, 2.333, 7.127], [7.877, 1.687, 2.537], [5.038, 4.3, 0.916], [3.347, 1.395, 8.407], [4.663, 1.755, 4.49], [1.524, 9.427, 7.255], [5.833, 10.031, 9.873], [5.292, 1.345, 2.353], [7.803, 7.519, 9.852], [3.876, 6.522, 2.387], [3.324, 3.033, 10.047], [6.279, 3.812, 2.912], [2.933, 7.862, 6.108], [8.414, 5.573, 4.412], [1.37, 7.278, 9.239], [7.61, 1.418, 9.863], [8.986, 3.749, 8.731], [7.98, 2.046, 7.344], [7.416, 1.609, 5.051], [8.534, 9.828, 1.435], [5.982, 8.193, 1.546], [4.547, 8.274, 4.376], [4.367, 7.847, 9.243], [5.786, 2.074, 6.796], [3.485, 9.244, 1.309], [9.538, 4.116, 2.941], [5.819, 8.224, 7.328], [5.458, 2.126, 9.438], [9.613, 3.716, 5.35], [2.705, 4.687, 1.308], [7.783, 6.158, 7.937], [0.647, 5.06, 8.819], [7.341, 3.699, 0.755], [8.313, 7.037, 2.488], [1.78, 5.38, 3.296], [9.99, 4.134, 0.599], [9.396, 9.469, 5.299], [1.296, 10.071, 1.921], [1.682, 2.972, 3.628], [9.238, 8.044, 7.977], [6.522, 4.122, 7.884], [10.217, 1.776, 1.503], [6.332, 6.345, 3.627], [0.356, 1.068, 4.38], [6.909, 10.159, 6.567], [4.227, 3.611, 6.904], [5.363, 6.084, 8.068], [2.621, 5.818, 7.855], [7.296, 9.78, 3.418], [6.125, 4.061, 5.492], [4.515, 10.082, 6.618], [4.244, 6.082, 5.38], [3.012, 0.808, 2.911], [2.103, 4.235, 5.461], [0.665, 6.578, 1.239], [0.04, 8.622, 0.178], [0.607, 0.4, 9.172]]}}, "run_times": ["melt and quench on the learned potential PET-MAD-S 1.6 (with VASP's single points, to correct its pressure), 6 runs (100 atoms): 2,994 to 3,228 s each on 4 vCPUs (Intel Xeon).", "r²SCAN+rVV10 relaxation in VASP, 6 runs (100 atoms): 191 to 1,300 s each on 16 vCPUs (AMD EPYC, Intel Xeon).", "r²SCAN response to a field in VASP, 4 runs (100 atoms): 450 to 1,286 s each on 16 vCPUs (AMD EPYC, Intel Xeon).", "r²SCAN+rVV10 force constants in VASP, 4 runs (100 atoms): 385 to 506 s each on 16 vCPUs (AMD EPYC, Intel Xeon).", "r²SCAN+rVV10 elastic constants in VASP, 5 runs (100 atoms): 540 to 715 s each on 16 vCPUs (AMD EPYC, Intel Xeon).", "HSE06 levels in VASP, 4 runs (100 atoms): 69 to 114 s each on 16 vCPUs (AMD EPYC, Intel Xeon).", "r²SCAN optical spectrum in VASP, 4 runs (100 atoms): 310 to 778 s each on 16 vCPUs (AMD EPYC, Intel Xeon).", "r²SCAN+rVV10 elastic constants in VASP, with no result: 636 s on 16 vCPUs (Intel Xeon)."]}